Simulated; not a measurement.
{"material": "Pm-3m LaPb₃(100) on Pm-3m FeNi₃(100)", "family": "joints between two conductors", "design": {"substrate": "FeNi3", "film": "LaPb3", "fit": 1}, "method": "One abrupt interface between two stoichiometric slabs in vacuum, at 0 K, with the film strained to the substrate. Indices are on the axes of each space group's standard setting. Each crystal was relaxed beforehand in r²SCAN+rVV10 in VASP. The learned potential PET-MAD ranked its faces and endings, and with D3 chose the arrangement, and but for magnetic metals and some other magnets set the film's thinning and inner displacements and each slab's far face, which DFT holds as they are. r²SCAN+rVV10 in our DFT code (PAW, 480 eV, dipole correction) relaxed up to 6 Å on each side of the interface, and the same atoms of each slab alone, for up to three pairs of endings. The values are those of the pair with the highest work of separation less the cost of its two cuts, which is the potential's less what the bare slabs gain in DFT.", "check_against_measurements": {"summary": "The works were compared with published values for 30 pairs. The 6 pairs of solid elements, whose values rest on estimated surface energies, were 0.27 J/m² off (root mean square), but the 24 of a metal on a carbide, nitride or boride, mostly measured as liquid drops and then raised by 28% (the median by which the solid metals' calculated surface energies exceed their liquids' measured surface tensions), were 1.3 J/m² too high on average, and their differences hardly beat predicting none (1.15 against 1.26 J/m²). The work functions of 41 faces, nearly all of elements, were 0.31 eV off, and 0.11 eV too low on average. Works between other compounds, and the distance, are unchecked. About a fifth of the library was added after this comparison: most of its magnets, ordered alloys and semimetals, every crystal of over 24 atoms, and those with Pr, Nd or a noble gas.", "properties": {"work of separation": {"bar": "missed, with an error in a change of 1.18 J/m², against a bar of 0.45 and 1.44 for predicting no change", "least_change_taken_as_resolved": "1.45 J/m²"}, "contact potential": {"bar": "missed, with an error in a change of 0.41 eV, against a bar of 0.30 and 0.82 for predicting no change", "least_change_taken_as_resolved": "0.45 eV"}}}, "warnings": ["Nothing tests how far the two crystals would react in time, or whether this interface could be grown. Other faces, endings or oxygen contents can give very different values."], "substrate": {"formula": "FeNi3", "space_group": "Pm-3m", "lattice_lengths_A": [3.505, 3.505, 3.505], "face": "(100)", "cells_in_the_ending": 1, "outer_planes_before_relaxing": "Ni₂, FeNi at 1.8 Å", "on_the_relaxed_bare_face": "each element's outermost atom lies at a depth of 0.0 Å for Ni and 1.7 Å for Fe", "bare_work_function_eV": 4.79}, "film": {"formula": "LaPb3", "space_group": "Pm-3m", "lattice_lengths_A": [4.921, 4.921, 4.921], "face": "(100)", "cells_in_the_ending": 1, "outer_planes_before_relaxing": "LaPb, Pb₂ at 2.5 Å", "on_the_relaxed_bare_face": "each element's outermost atom lies at a depth of 0.0 Å for Pb and 0.3 Å for La", "note": "The lattice lengths are the unstrained crystal's, and the bare levels the strained film's.", "bare_work_function_eV": 3.36}, "fit": "1 cell of LaPb₃(100) on 2 of FeNi₃(100), with [001] along [011], in 24.6 Å² and 44 atoms; the film is strained by +0.7% and +0.7% in the plane and −1.0% along its normal", "values": {"work_of_separation_J_per_m2": 2.98, "shortest_distance_across_A": 2.71, "contact_potential_eV": -1.42}, "standard_errors": {"work_of_separation_J_per_m2": 0.02, "contact_potential_eV": 0.41, "shortest_distance_across_A": 0.01}, "definitions": {"work_of_separation_J_per_m2": "The energy to part the interface into two relaxed slabs, with the film still strained.", "shortest_distance_across_A": "The shortest distance between an atom of the substrate and one of the film.", "contact_potential_eV": "The film's work function less the substrate's, on the bare faces that join.", "standard_errors": "Rough allowances for tied endings, a field in a slab, charge in r²SCAN's bands or a semimetal's gap on the k-mesh. They aren't statistical, and leave out the method's own error."}, "search": ["the learned potential PET-MAD, with D3's dispersion, relaxed 32 placings of 4 pairs of endings, and has a work of separation of 3.03 J/m² for this one", "FeNi₃ ends, before relaxing and in one cell of its face, in Ni₂, FeNi at 1.8 Å", "LaPb₃ ends, before relaxing and in one cell of its face, in LaPb, Pb₂ at 2.5 Å", "the potential has no spin, and was given Cr in place of Fe", "in the search, ferromagnetic FeNi₃ kept its bulk's structure throughout"], "other_endings": ["in the same DFT with LaPb₃ ending in Pb₂, LaPb at 2.5 Å, which ranks 0.04 J/m² behind: contact potential −0.61 eV and work of separation 2.93 J/m², with a bare work function of 4.18 eV for LaPb₃ and Pb–Ni nearest across (its joined cell's furthest atom, of Pb, moved 0.12 Å)", "in the same DFT with FeNi₃ ending in FeNi, Ni₂ at 1.8 Å, which ranks 0.47 J/m² behind: contact potential −1.48 eV and work of separation 2.53 J/m², with a bare work function of 4.85 eV for FeNi₃ and Pb–Fe nearest across (its joined cell's furthest atom, of Pb, moved 0.31 Å)", "another pair of endings ties with the first, in this ranking or in the potential's alone, so its values could have come first"], "bonding": "shortest distance across 2.71 Å (Pb–Ni, the film's atom first); contacts within 1.17 times their covalent radii and 0.7 Å of both atoms' shortest: Pb–Ni 16.3 per nm² at 2.71 Å, La–Ni 16.3 per nm² at 2.93–2.94 Å", "structure": {"cell_A": [[3.505, 3.505, 0.0], [-3.505, 3.505, 0.0], [0.0, 0.0, 40.32]], "symbols": "Fe Ni Ni Ni Fe Ni Ni Ni Fe Ni Ni Ni Fe Ni Ni Ni Fe Ni Ni Ni Fe Ni Ni Ni Fe Ni Ni Ni Fe Ni Ni Ni Pb Pb La Pb Pb Pb La Pb Pb Pb La Pb", "substrate_atoms": 32, "positions_from_the_learned_potential_A": [[0.0, 0.0, 6.7], [1.75, 1.75, 6.7], [0.0, 1.75, 8.45], [-1.75, 3.5, 8.45], [0.0, 0.0, 10.21], [1.75, 1.75, 10.21], [0.0, 1.75, 11.96], [-1.75, 3.5, 11.96], [0.0, 0.0, 13.71], [1.75, 1.75, 13.71], [0.0, 1.75, 15.46], [-1.75, 3.5, 15.46], [0.0, 0.0, 17.22], [1.75, 1.75, 17.22], [0.0, 1.75, 18.97], [-1.75, 3.5, 18.97], [0.0, 3.5, 6.7], [-1.75, 1.75, 6.7], [-0.0, 5.26, 8.45], [1.75, 3.5, 8.45], [0.0, 3.5, 10.21], [-1.75, 1.75, 10.21], [-0.0, 5.26, 11.96], [1.75, 3.5, 11.96], [0.0, 3.5, 13.71], [-1.75, 1.75, 13.71], [-0.0, 5.26, 15.46], [1.75, 3.5, 15.46], [0.0, 3.5, 17.22], [-1.75, 1.75, 17.22], [-0.0, 5.26, 18.97], [1.75, 3.5, 18.97], [-0.0, 3.52, 33.62], [-0.01, 0.02, 33.62], [-1.77, 1.77, 30.89], [1.75, 1.77, 31.37], [-0.01, 3.52, 28.57], [-0.01, 0.02, 28.57], [-1.76, 1.77, 26.14], [1.74, 1.77, 26.14], [-0.0, 3.52, 23.71], [0.0, 0.02, 23.72], [-1.76, 1.76, 21.28], [1.75, 1.76, 20.98]], "relaxed_positions_A": [[0.0, 0.0, 6.7], [1.75, 1.75, 6.7], [0.0, 1.75, 8.45], [-1.75, 3.5, 8.45], [0.0, 0.0, 10.21], [1.75, 1.75, 10.21], [0.0, 1.75, 11.96], [-1.75, 3.5, 11.96], [0.0, 0.0, 13.71], [1.75, 1.75, 13.71], [-0.0, 1.75, 15.46], [-1.75, 3.5, 15.46], [-0.0, -0.0, 17.27], [1.75, 1.75, 17.17], [-0.0, 1.75, 18.93], [-1.75, 3.5, 18.93], [0.0, 3.5, 6.7], [-1.75, 1.75, 6.7], [0.0, 5.26, 8.45], [1.75, 3.5, 8.45], [0.0, 3.5, 10.21], [-1.75, 1.75, 10.21], [0.0, 5.26, 11.96], [1.75, 3.5, 11.96], [0.0, 3.5, 13.71], [-1.75, 1.75, 13.71], [0.0, 5.26, 15.46], [1.75, 3.51, 15.46], [0.0, 3.5, 17.27], [-1.75, 1.75, 17.22], [0.0, 5.26, 18.93], [1.75, 3.51, 18.93], [0.0, 3.51, 33.6], [-0.0, 0.02, 33.61], [-1.76, 1.76, 30.88], [1.75, 1.76, 31.36], [-0.0, 3.51, 28.56], [-0.0, 0.01, 28.56], [-1.75, 1.76, 26.13], [1.75, 1.76, 26.13], [-0.0, 3.51, 23.68], [-0.0, 0.01, 23.68], [-1.75, 1.76, 21.28], [1.75, 1.76, 20.99]], "largest_force_eV_per_A": 0.018}, "run_times": ["structure search with the learned potential PET-MAD and D3 (44 atoms): 96 s on 16 vCPUs (AMD EPYC).", "r²SCAN+rVV10 relaxation of a slab in our DFT code, 7 runs (12 to 44 atoms): 29 to 336 s each on 16 vCPUs (AMD EPYC, Intel Xeon).", "r²SCAN+rVV10 single point of a slab in our DFT code, 7 runs (12 to 44 atoms): 23 to 444 s each on 16 vCPUs (Intel Xeon)."]}